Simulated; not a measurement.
{"formula": "CaMg30VO32", "space_group": "P4/mmm", "property": "orbital make-up of the electronic states", "method": {"name": "r²SCAN+U (U = 1 eV on V), with Löwdin's projections of the states", "program": "our DFT code", "known_error": "In our tests on eleven compounds of Cr to Ni, VASP's U, which acts on other orbitals than our DFT code's, gave the d states 1 to 9 points more of the valence edge, in one made the lowest empty state another band's, and moved the d states' centre up by up to 0.4 eV and the anion's p down by up to 0.6 in the five where those were compared, while another choice of orbitals often changes a share by 10 to 60% of itself."}, "notes": ["Our DFT code projects the states on free atoms' orbitals, made orthogonal by Löwdin's method, and our own script averages over energy, so counts and shares are approximate.", "A shell's centre is the mean energy of the middle 80% of its filled states, over all its element's atoms, and its marks are the means around their 10% and 90% points. Its count includes its share of the bonds, so a formally empty shell has one too.", "What a shell has below the lowest energy that is counted, as in the 2s bands of N, O and F, is left out, so its count can be short.", "Energies are from the valence-band top, and states are counted down to −12 eV. A shell may have gaps between its marks, so its centre is a mean and needn't be a level. Weight in a distant band can pull a mark far out, and the centre too.", "The U lowers the filled states of the shell that it acts on and raises the empty ones, so these figures depend on its size.", "The shares of the highest filled and the lowest empty state are means over any states that are degenerate with them. Those within 0.3 eV can differ, since a flatter band nearby can outweigh that state.", "The empty d shell of Ca is projected on for the shares, and not for the counts.", "The d shell of Ca is wide enough to take in part of the neighbours' states, so its weight in the filled states can be too high.", "The remaining notes are on the crystal's structure and ground state.", "In our tests on oxides, the gap in r²SCAN with a U missed measured ones by 0.5 eV on average, and was about as often too wide as too narrow.", "r²SCAN+U can choose the wrong magnetic order, or give one to a crystal that really has none."], "caution": "Some of these results are doubtful; see the notes after them.", "structure": {"cell": {"a": 8.466, "c": 8.464}, "sites": [["Ca", "1a", 0, 0, 0], ["Mg", "1b", 0, 0, 0.5], ["Mg", "1d", 0.5, 0.5, 0.5], ["Mg", "2e", 0, 0.5, 0.5], ["Mg", "2f", 0, 0.5, 0], ["Mg", "4j", 0.2526, 0.2526, 0], ["Mg", "4k", 0.2503, 0.2503, 0.5], ["Mg", "8s", 0.2531, 0, 0.253], ["Mg", "8t", 0.2498, 0.5, 0.2507], ["V", "1c", 0.5, 0.5, 0], ["O", "2g", 0, 0, 0.2627], ["O", "2h", 0.5, 0.5, 0.2546], ["O", "4i", 0, 0.5, 0.2527], ["O", "4l", 0.2623, 0, 0], ["O", "4m", 0.252, 0, 0.5], ["O", "4n", 0.2473, 0.5, 0], ["O", "4o", 0.2502, 0.5, 0.5], ["O", "8r", 0.2501, 0.2501, 0.2498]], "relaxed_in": "r²SCAN+U (U = 1 eV on V)", "starting_structure": "a calculated one from the Materials Project"}, "values": {"filled_shells": {"V 3d": {"electrons_per_atom": 3.6, "centre_eV": -1.07, "lower_mark_eV": -5.8, "upper_mark_eV": 0.0}, "O 2p": {"electrons_per_atom": 5.5, "centre_eV": -4.83, "lower_mark_eV": -6.7, "upper_mark_eV": -3.6}}, "shares_within_0.3_eV_of_the_valence_band_top_percent": {"V 3d": 86, "O 2p": 12, "the rest": 2}, "shares_within_0.3_eV_of_the_conduction_band_bottom_percent": {"O 2p": 3, "the rest": 97}, "shares_of_the_highest_filled_state_percent": {"V 3d": 85, "O 2p": 13, "the rest": 2}, "shares_of_the_lowest_empty_state_percent": {"the rest": 100}, "other_spins_edge_below_the_valence_band_top_eV": 3.04, "other_spins_edge_above_the_conduction_band_bottom_eV": 0.05, "top_and_bottom_have_opposite_spins": false}, "ground_state": {"method": "r²SCAN+U", "program": "our DFT code", "energy_above_hull_meV_per_atom": 20, "magnetic_order": "ferromagnetic", "kind_of_order_is_decided_in_this_method": false}, "notes_on_the_results": {"notes": ["The rest of the states lies in shells that aren't named, such as most elements' outer s, or in no orbital, as between the atoms. At the conduction-band bottom it is so large that the named shells are a poor description. Most metals' empty p shells aren't projected on, so their neighbours' counts and shares take in part of that weight.", "The remaining notes are on the crystal's structure and ground state.", "The lowest calculated mixture of competing phases rests on the fitted energy of V, with which that metal's compounds are usually off by 0.1 eV for each of its atoms, and seldom by over 0.3. Alloys and other metal-rich compounds of V are left out in r²SCAN+U, and one of them might lower the mixture.", "The magnetic order is undecided, since the lowest states are too close to rank with confidence. The spins lie 8.5 Å or more apart and hardly couple, so they would be paramagnetic at all but the lowest temperatures."]}, "run_times": {"this_property": ["Our DFT code, r²SCAN+U single point with density of states, 2 runs (64 atoms, 3×3×3 k-mesh, 7×7×7 k-mesh for the density of states, spin-polarised): 3.2 to 3.6 min each on 16 vCPUs (Intel Xeon).", "Of these, the runs added for the analysis of the shells (methods run: r²SCAN+U) used 58 vCPU-minutes.", "Of these, the runs added for the analysis of the band edges (methods run: r²SCAN+U) used 51 vCPU-minutes.", "A calculation may also rest on runs that weren't added for it."]}}